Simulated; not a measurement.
{"material": "amorphous Hf₀.₉Mg₀.₁O₁.₆₃N₀.₁₈ on 4H-SiC", "family": "amorphous insulators on GaN and silicon carbide", "design": {"channel": "4H-SiC", "host": "Hf", "guest": "Mg", "share": 0.1, "nitrogen": 0.1}, "what": "one periodic stack of amorphous Hf₀.₉Mg₀.₁O₁.₆₃N₀.₁₈ and 4H-SiC(0001), with two interfaces", "formula": "Hf31Mg3C120H24N8O65Si120", "method": "Quenched from the melt with the learned potential PET-MAD, and partly relaxed in r²SCAN with the channel's inner planes held. The barriers use this stack's line-up, HSE06 edges for the channel, and dielectric-dependent PBE0 edges for the vibrating glass. The channel is two mirrored halves, whose backs are capped with hydrogen and face each other across a gap.", "check_against_measurements": {"summary": "Barriers for holes were compared with 18 photoemission values from three groups, mostly of simple oxides on GaN. A change of insulator within one group's values was 0.63 eV off, against 1.03 eV for predicting no change, but among the metal oxides alone it was hardly better than predicting no change. Barriers for electrons failed the same check (1.6 eV off, no better than no change), and oxynitrides, the interface's own dipole and the other properties are unchecked.", "properties": {"barrier for holes": {"bar": "missed, with an error in a change of 0.63 eV, where 0.5 was allowed and predicting no change gives 1.03", "least_change_taken_as_resolved": "0.65 eV"}}, "failed": {"barrier for electrons": "an error in a change of 1.63 eV, against a bar of 0.50 and 1.60 for predicting no change"}}, "known_limit": "Against 12 measured cases on GaN and SiC, ten of this method's conduction edges were within about 0.8 eV, as often high as low. MgO's was about 3 eV too low, and that of an oxide of Al and Ti 1.5 eV too high. So a change in the barrier for electrons between insulators was no better than predicting none.", "caveats": ["By our own rule, a cell is partly crystallised if its cations' strongest Bragg peak is over half a perfect crystal's. Glassy ones have 0.15 to 0.4 of it, and some lie between.", "The hybrid's gaps of these glasses can miss those of real films by about 2 eV either way. Silica's is 9.9 eV against a measured 8.9 (Afanas'ev and Stesmans, 2000), and MgO's barriers on GaN are 2.3 eV for holes and 0.1 for electrons, against a measured 1.2 and 2.8 (Supardan and colleagues, 2019)."], "against_photoemission": "This very pair wasn't compared. In the check's HfO₂ on 4H-SiC, the insulator's conduction edge over the channel's valence edge is 0.23 eV above one group's measured value, and the barrier for holes is 0.57 eV above one group's measured value. Nitrogen moves the valence edge, and this design may miss by another amount.", "quench_ps": 13.8, "partly_crystallised": false, "strongest_bragg_peak_of_the_cations": 0.419, "barriers_ev": {"electrons": 0.613, "holes": 1.699}, "r2scan_gap_at_one_k_point_ev": 3.066, "largest_force_left_ev_angstrom": 0.064, "structure_from_learned_potential": {"lattice_angstrom": [[9.228, 5.328, 0.0], [-9.228, 5.328, 0.0], [0.0, 0.0, 43.609]], "sites_fractional": [["Si", 0.9946, 0.4936, 0.6284], ["Si", 0.1649, 0.8334, 0.629], ["Si", 0.9971, 0.0001, 0.6285], ["Si", 0.159, 0.3294, 0.6296], ["Si", 0.3297, 0.6641, 0.6291], ["Si", 0.331, 0.1622, 0.6283], ["Si", 0.4952, 0.4995, 0.6288], ["Si", 0.6629, 0.8322, 0.628], ["Si", 0.4965, 0.9973, 0.6287], ["Si", 0.6623, 0.3331, 0.6281], ["Si", 0.8293, 0.6681, 0.6292], ["Si", 0.8275, 0.163, 0.6281], ["C", 0.162, 0.6644, 0.6155], ["C", 0.3303, 0.9969, 0.6139], ["C", 0.1652, 0.1655, 0.6148], ["C", 0.3282, 0.497, 0.6143], ["C", 0.4962, 0.8315, 0.6143], ["C", 0.4957, 0.3319, 0.6142], ["C", 0.6629, 0.665, 0.614], ["C", 0.8302, 0.9984, 0.614], ["C", 0.662, 0.1656, 0.6145], ["C", 0.8306, 0.5001, 0.6146], ["C", 0.9981, 0.8325, 0.6146], ["C", 0.9949, 0.3298, 0.6135], ["Si", 0.1658, 0.6663, 0.5712], ["Si", 0.3326, 0.9993, 0.5706], ["Si", 0.1666, 0.1667, 0.5711], ["Si", 0.3325, 0.4994, 0.5711], ["Si", 0.4993, 0.8328, 0.5709], ["Si", 0.4991, 0.3332, 0.5708], ["Si", 0.666, 0.6662, 0.5708], ["Si", 0.8329, 0.9997, 0.5707], ["Si", 0.6658, 0.1665, 0.5709], ["Si", 0.8329, 0.5001, 0.5709], ["Si", 0.9997, 0.8331, 0.571], ["Si", 0.9993, 0.3328, 0.5706], ["C", 0.1667, 0.5, 0.5564], ["C", 0.3333, 0.8333, 0.5564], ["C", 0.1667, 1.0, 0.5564], ["C", 0.3333, 0.3333, 0.5564], ["C", 0.5, 0.6667, 0.5564], ["C", 0.5, 0.1667, 0.5564], ["C", 0.6667, 0.5, 0.5564], ["C", 0.8333, 0.8333, 0.5564], ["C", 0.6667, 1.0, 0.5564], ["C", 0.8333, 0.3333, 0.5564], ["C", 0.0, 0.6667, 0.5564], ["C", 0.0, 0.1667, 0.5564], ["Si", 0.1667, 0.5, 0.5129], ["Si", 0.3333, 0.8333, 0.5129], ["Si", 0.1667, 1.0, 0.5129], ["Si", 0.3333, 0.3333, 0.5129], ["Si", 0.5, 0.6667, 0.5129], ["Si", 0.5, 0.1667, 0.5129], ["Si", 0.6667, 0.5, 0.5129], ["Si", 0.8333, 0.8333, 0.5129], ["Si", 0.6667, 1.0, 0.5129], ["Si", 0.8333, 0.3333, 0.5129], ["Si", 0.0, 0.6667, 0.5129], ["Si", 0.0, 0.1667, 0.5129], ["C", 0.1667, 0.6667, 0.4985], ["C", 0.3333, 0.0, 0.4985], ["C", 0.1667, 0.1667, 0.4985], ["C", 0.3333, 0.5, 0.4985], ["C", 0.5, 0.8333, 0.4985], ["C", 0.5, 0.3333, 0.4985], ["C", 0.6667, 0.6667, 0.4985], ["C", 0.8333, 0.0, 0.4985], ["C", 0.6667, 0.1667, 0.4985], ["C", 0.8333, 0.5, 0.4985], ["C", 0.0, 0.8333, 0.4985], ["C", 0.0, 0.3333, 0.4985], ["Si", 0.1667, 0.6667, 0.4552], ["Si", 0.3333, 0.0, 0.4552], ["Si", 0.1667, 0.1667, 0.4552], ["Si", 0.3333, 0.5, 0.4552], ["Si", 0.5, 0.8333, 0.4552], ["Si", 0.5, 0.3333, 0.4552], ["Si", 0.6667, 0.6667, 0.4552], ["Si", 0.8333, 0.0, 0.4552], ["Si", 0.6667, 0.1667, 0.4552], ["Si", 0.8333, 0.5, 0.4552], ["Si", 0.0, 0.8333, 0.4552], ["Si", 0.0, 0.3333, 0.4552], ["C", 1.0, 0.5, 0.4409], ["C", 0.1667, 0.8333, 0.4409], ["C", 0.0, 0.0, 0.4409], ["C", 0.1667, 0.3333, 0.4409], ["C", 0.3333, 0.6667, 0.4409], ["C", 0.3333, 0.1667, 0.4409], ["C", 0.5, 0.5, 0.4409], ["C", 0.6667, 0.8333, 0.4409], ["C", 0.5, 1.0, 0.4409], ["C", 0.6667, 0.3333, 0.4409], ["C", 0.8333, 0.6667, 0.4409], ["C", 0.8333, 0.1667, 0.4409], ["Si", 1.0, 0.5, 0.3975], ["Si", 0.1667, 0.8333, 0.3975], ["Si", 0.0, 0.0, 0.3975], ["Si", 0.1667, 0.3333, 0.3975], ["Si", 0.3333, 0.6667, 0.3975], ["Si", 0.3333, 0.1667, 0.3975], ["Si", 0.5, 0.5, 0.3975], ["Si", 0.6667, 0.8333, 0.3975], ["Si", 0.5, 1.0, 0.3975], ["Si", 0.6667, 0.3333, 0.3975], ["Si", 0.8333, 0.6667, 0.3975], ["Si", 0.8333, 0.1667, 0.3975], ["C", 0.1667, 0.6667, 0.383], ["C", 0.3333, 0.0, 0.383], ["C", 0.1667, 0.1667, 0.383], ["C", 0.3333, 0.5, 0.383], ["C", 0.5, 0.8333, 0.383], ["C", 0.5, 0.3333, 0.383], ["C", 0.6667, 0.6667, 0.383], ["C", 0.8333, 0.0, 0.383], ["C", 0.6667, 0.1667, 0.383], ["C", 0.8333, 0.5, 0.383], ["C", 0.0, 0.8333, 0.383], ["C", 0.0, 0.3333, 0.383], ["H", 0.1667, 0.6667, 0.3585], ["H", 0.3333, 0.0, 0.3585], ["H", 0.1667, 0.1667, 0.3585], ["H", 0.3333, 0.5, 0.3585], ["H", 0.5, 0.8333, 0.3585], ["H", 0.5, 0.3333, 0.3585], ["H", 0.6667, 0.6667, 0.3585], ["H", 0.8333, 0.0, 0.3585], ["H", 0.6667, 0.1667, 0.3585], ["H", 0.8333, 0.5, 0.3585], ["H", 0.0, 0.8333, 0.3585], ["H", 0.0, 0.3333, 0.3585], ["Si", 0.0007, 0.5033, 0.9998], ["Si", 0.1705, 0.8367, 0.9997], ["Si", 0.9999, 0.0026, 0.0002], ["Si", 0.172, 0.3402, 0.0011], ["Si", 0.3339, 0.6678, 0.999], ["Si", 0.3342, 0.1688, 0.9979], ["Si", 0.5017, 0.504, 0.9997], ["Si", 0.6663, 0.8394, 0.9986], ["Si", 0.5002, 0.0032, 0.0014], ["Si", 0.665, 0.3322, 0.9974], ["Si", 0.833, 0.668, 0.9992], ["Si", 0.8397, 0.1721, 0.0028], ["C", 0.1677, 0.6686, 0.0139], ["C", 0.3342, 0.0039, 0.0148], ["C", 0.1678, 0.1693, 0.0136], ["C", 0.3367, 0.5042, 0.0148], ["C", 0.499, 0.835, 0.014], ["C", 0.5009, 0.3352, 0.0134], ["C", 0.6684, 0.6715, 0.0134], ["C", 0.8345, 0.0023, 0.0151], ["C", 0.6694, 0.1699, 0.0143], ["C", 0.8315, 0.5004, 0.0134], ["C", 0.0006, 0.8348, 0.0132], ["C", 0.0048, 0.3395, 0.0152], ["Si", 0.167, 0.6671, 0.0574], ["Si", 0.3334, 0.0009, 0.0577], ["Si", 0.1672, 0.1671, 0.0574], ["Si", 0.3341, 0.5008, 0.0579], ["Si", 0.4996, 0.8332, 0.0574], ["Si", 0.5004, 0.3335, 0.057], ["Si", 0.6671, 0.6675, 0.0572], ["Si", 0.8333, 0.9999, 0.058], ["Si", 0.6669, 0.1676, 0.0577], ["Si", 0.8324, 0.4999, 0.0572], ["Si", 1.0, 0.8334, 0.0573], ["Si", 0.0011, 0.3348, 0.0582], ["C", 0.1667, 0.5, 0.072], ["C", 0.3333, 0.8333, 0.072], ["C", 0.1667, 1.0, 0.072], ["C", 0.3333, 0.3333, 0.072], ["C", 0.5, 0.6667, 0.072], ["C", 0.5, 0.1667, 0.072], ["C", 0.6667, 0.5, 0.072], ["C", 0.8333, 0.8333, 0.072], ["C", 0.6667, 1.0, 0.072], ["C", 0.8333, 0.3333, 0.072], ["C", 0.0, 0.6667, 0.072], ["C", 0.0, 0.1667, 0.072], ["Si", 0.1667, 0.5, 0.1155], ["Si", 0.3333, 0.8333, 0.1155], ["Si", 0.1667, 1.0, 0.1155], ["Si", 0.3333, 0.3333, 0.1155], ["Si", 0.5, 0.6667, 0.1155], ["Si", 0.5, 0.1667, 0.1155], ["Si", 0.6667, 0.5, 0.1155], ["Si", 0.8333, 0.8333, 0.1155], ["Si", 0.6667, 1.0, 0.1155], ["Si", 0.8333, 0.3333, 0.1155], ["Si", 0.0, 0.6667, 0.1155], ["Si", 0.0, 0.1667, 0.1155], ["C", 0.1667, 0.6667, 0.1299], ["C", 0.3333, 0.0, 0.1299], ["C", 0.1667, 0.1667, 0.1299], ["C", 0.3333, 0.5, 0.1299], ["C", 0.5, 0.8333, 0.1299], ["C", 0.5, 0.3333, 0.1299], ["C", 0.6667, 0.6667, 0.1299], ["C", 0.8333, 0.0, 0.1299], ["C", 0.6667, 0.1667, 0.1299], ["C", 0.8333, 0.5, 0.1299], ["C", 0.0, 0.8333, 0.1299], ["C", 0.0, 0.3333, 0.1299], ["Si", 0.1667, 0.6667, 0.1732], ["Si", 0.3333, 0.0, 0.1732], ["Si", 0.1667, 0.1667, 0.1732], ["Si", 0.3333, 0.5, 0.1732], ["Si", 0.5, 0.8333, 0.1732], ["Si", 0.5, 0.3333, 0.1732], ["Si", 0.6667, 0.6667, 0.1732], ["Si", 0.8333, 0.0, 0.1732], ["Si", 0.6667, 0.1667, 0.1732], ["Si", 0.8333, 0.5, 0.1732], ["Si", 0.0, 0.8333, 0.1732], ["Si", 0.0, 0.3333, 0.1732], ["C", 1.0, 0.5, 0.1875], ["C", 0.1667, 0.8333, 0.1875], ["C", 0.0, 0.0, 0.1875], ["C", 0.1667, 0.3333, 0.1875], ["C", 0.3333, 0.6667, 0.1875], ["C", 0.3333, 0.1667, 0.1875], ["C", 0.5, 0.5, 0.1875], ["C", 0.6667, 0.8333, 0.1875], ["C", 0.5, 1.0, 0.1875], ["C", 0.6667, 0.3333, 0.1875], ["C", 0.8333, 0.6667, 0.1875], ["C", 0.8333, 0.1667, 0.1875], ["Si", 1.0, 0.5, 0.2309], ["Si", 0.1667, 0.8333, 0.2309], ["Si", 0.0, 0.0, 0.2309], ["Si", 0.1667, 0.3333, 0.2309], ["Si", 0.3333, 0.6667, 0.2309], ["Si", 0.3333, 0.1667, 0.2309], ["Si", 0.5, 0.5, 0.2309], ["Si", 0.6667, 0.8333, 0.2309], ["Si", 0.5, 1.0, 0.2309], ["Si", 0.6667, 0.3333, 0.2309], ["Si", 0.8333, 0.6667, 0.2309], ["Si", 0.8333, 0.1667, 0.2309], ["C", 0.1667, 0.6667, 0.2454], ["C", 0.3333, 0.0, 0.2454], ["C", 0.1667, 0.1667, 0.2454], ["C", 0.3333, 0.5, 0.2454], ["C", 0.5, 0.8333, 0.2454], ["C", 0.5, 0.3333, 0.2454], ["C", 0.6667, 0.6667, 0.2454], ["C", 0.8333, 0.0, 0.2454], ["C", 0.6667, 0.1667, 0.2454], ["C", 0.8333, 0.5, 0.2454], ["C", 0.0, 0.8333, 0.2454], ["C", 0.0, 0.3333, 0.2454], ["H", 0.1667, 0.6667, 0.2699], ["H", 0.3333, 0.0, 0.2699], ["H", 0.1667, 0.1667, 0.2699], ["H", 0.3333, 0.5, 0.2699], ["H", 0.5, 0.8333, 0.2699], ["H", 0.5, 0.3333, 0.2699], ["H", 0.6667, 0.6667, 0.2699], ["H", 0.8333, 0.0, 0.2699], ["H", 0.6667, 0.1667, 0.2699], ["H", 0.8333, 0.5, 0.2699], ["H", 0.0, 0.8333, 0.2699], ["H", 0.0, 0.3333, 0.2699], ["O", 0.8285, 0.0566, 0.9131], ["O", 0.1857, 0.8468, 0.9626], ["O", 0.6233, 0.8475, 0.8563], ["O", 0.6606, 0.4673, 0.8968], ["Hf", 0.6533, 0.689, 0.695], ["Hf", 0.6629, 0.785, 0.8154], ["O", 0.8327, 0.6667, 0.9602], ["Hf", 0.6571, 0.3161, 0.7553], ["Hf", 0.4686, 0.8711, 0.873], ["O", 0.7987, 0.4893, 0.7781], ["O", 0.3133, 0.6832, 0.8935], ["Hf", 0.0088, 0.8598, 0.6944], ["O", 0.3506, 0.4, 0.9074], ["O", 0.8387, 0.8268, 0.7232], ["O", 0.5091, 0.9963, 0.9087], ["O", 0.8233, 0.1602, 0.6655], ["O", 0.5833, 0.0876, 0.8475], ["O", 0.0742, 0.3762, 0.9107], ["O", 0.7767, 0.0086, 0.799], ["O", 0.3176, 0.313, 0.7194], ["Hf", 0.0318, 0.9002, 0.8082], ["N", 0.3359, 0.1681, 0.9583], ["O", 0.0364, 0.7448, 0.7807], ["Hf", 0.4444, 0.4306, 0.8095], ["O", 0.661, 0.4845, 0.7206], ["O", 0.8569, 0.1825, 0.9648], ["O", 0.4869, 0.9918, 0.6662], ["N", 0.9516, 0.5758, 0.8949], ["O", 0.1541, 0.5787, 0.7778], ["Mg", 0.8172, 0.8337, 0.9397], ["O", 0.334, 0.8241, 0.7303], ["Hf", 0.807, 0.6478, 0.8663], ["O", 0.976, 0.4727, 0.6669], ["O", 0.6222, 0.1649, 0.7871], ["Hf", 0.4833, 0.3469, 0.934], ["N", 0.8293, 0.6759, 0.6693], ["O", 0.4753, 0.6318, 0.7223], ["O", 0.2671, 0.0223, 0.791], ["O", 0.0982, 0.1266, 0.8994], ["O", 0.3239, 0.6558, 0.6665], ["Hf", 0.8485, 0.9833, 0.7563], ["Hf", 0.4778, 0.3254, 0.6935], ["Hf", 0.3544, 0.9749, 0.699], ["O", 0.8151, 0.34, 0.7217], ["N", 0.6641, 0.3254, 0.9568], ["Mg", 0.849, 0.6721, 0.7559], ["O", 0.2508, 0.333, 0.7797], ["O", 0.3198, 0.8658, 0.8443], ["O", 0.1123, 0.0624, 0.8445], ["O", 0.1398, 0.4663, 0.7223], ["O", 0.1722, 0.8484, 0.668], ["O", 0.8177, 0.8011, 0.7831], ["Hf", 0.4598, 0.763, 0.7552], ["O", 0.1848, 0.9897, 0.7217], ["O", 0.1732, 0.3476, 0.963], ["Hf", 0.9784, 0.5523, 0.8079], ["O", 0.2015, 0.8947, 0.8988], ["O", 0.978, 0.6704, 0.7202], ["Hf", 0.4314, 0.0159, 0.8102], ["O", 0.5041, 0.0135, 0.9636], ["Hf", 0.2683, 0.1652, 0.7559], ["Hf", 0.6881, 0.1185, 0.9349], ["O", 0.4964, 0.6307, 0.7887], ["Hf", 0.9514, 0.3896, 0.8749], ["Mg", 0.1388, 0.7095, 0.7476], ["Hf", 0.6125, 0.2835, 0.8684], ["Hf", 0.278, 0.2315, 0.869], ["O", 0.496, 0.5023, 0.9621], ["O", 0.4518, 0.2586, 0.8386], ["Hf", 0.1022, 0.3763, 0.7649], ["O", 0.0948, 0.5344, 0.8458], ["N", 0.9928, 0.7188, 0.8389], ["Hf", 0.9645, 0.2886, 0.6955], ["O", 0.8562, 0.8548, 0.8388], ["O", 0.9905, 0.0064, 0.9619], ["O", 0.9918, 0.5028, 0.9621], ["O", 0.9619, 0.188, 0.7365], ["O", 0.635, 0.5862, 0.8341], ["N", 0.4919, 0.5015, 0.6691], ["O", 0.0564, 0.047, 0.7721], ["Hf", 0.276, 0.5246, 0.9254], ["O", 0.4753, 0.1658, 0.7242], ["Hf", 0.8366, 0.5041, 0.6932], ["Hf", 0.3263, 0.9936, 0.9337], ["O", 0.6594, 0.8261, 0.6656], ["Hf", 0.1337, 0.7245, 0.8716], ["Hf", 0.0243, 0.1825, 0.9359], ["O", 0.6458, 0.9115, 0.7418], ["Hf", 0.8433, 0.5061, 0.9357], ["O", 0.4687, 0.866, 0.7945], ["O", 0.999, 0.9967, 0.666], ["O", 0.3039, 0.3901, 0.8425], ["O", 0.6725, 0.8539, 0.9618], ["O", 0.9012, 0.1811, 0.8555], ["O", 0.9389, 0.3309, 0.7937], ["Hf", 0.7786, 0.183, 0.8193], ["O", 0.4767, 0.3128, 0.7746], ["O", 0.3467, 0.1547, 0.6665], ["N", 0.1409, 0.328, 0.6685], ["O", 0.757, 0.2755, 0.9029], ["Hf", 0.3022, 0.4939, 0.6928], ["N", 0.7962, 0.3822, 0.8416], ["O", 0.4208, 0.1931, 0.898], ["Hf", 0.9191, 0.0074, 0.8723], ["O", 0.6595, 0.3461, 0.6663], ["O", 0.8434, 0.8074, 0.8961], ["O", 0.3284, 0.6531, 0.9617]]}, "structure_after_r2scan": {"lattice_angstrom": [[9.228, 5.328, 0.0], [-9.228, 5.328, 0.0], [0.0, 0.0, 43.609]], "sites_fractional": [["Si", 0.9954, 0.491, 0.6283], ["Si", 0.1667, 0.8316, 0.6288], ["Si", 0.9983, 0.9978, 0.6287], ["Si", 0.16, 0.3273, 0.6296], ["Si", 0.3307, 0.6622, 0.6291], ["Si", 0.3325, 0.1606, 0.6284], ["Si", 0.4963, 0.4971, 0.6292], ["Si", 0.6638, 0.8299, 0.6284], ["Si", 0.4977, 0.9955, 0.6287], ["Si", 0.663, 0.3307, 0.628], ["Si", 0.8304, 0.6654, 0.6294], ["Si", 0.8286, 0.1608, 0.628], ["C", 0.163, 0.6624, 0.6155], ["C", 0.3317, 0.9955, 0.6138], ["C", 0.1661, 0.1635, 0.6149], ["C", 0.3295, 0.4956, 0.6145], ["C", 0.4975, 0.8298, 0.6144], ["C", 0.4969, 0.3304, 0.6143], ["C", 0.6639, 0.6633, 0.6143], ["C", 0.831, 0.996, 0.6142], ["C", 0.6632, 0.1638, 0.6145], ["C", 0.8315, 0.4979, 0.6146], ["C", 0.9992, 0.8307, 0.6147], ["C", 0.9957, 0.3277, 0.6135], ["Si", 0.1659, 0.6658, 0.5712], ["Si", 0.3328, 0.9991, 0.5706], ["Si", 0.1668, 0.1664, 0.5712], ["Si", 0.3327, 0.499, 0.5711], ["Si", 0.4995, 0.8325, 0.571], ["Si", 0.4992, 0.333, 0.5708], ["Si", 0.666, 0.6658, 0.5709], ["Si", 0.833, 0.9992, 0.5708], ["Si", 0.6659, 0.1662, 0.5709], ["Si", 0.833, 0.4998, 0.571], ["Si", 0.9998, 0.8327, 0.571], ["Si", 0.9994, 0.3324, 0.5706], ["C", 0.1667, 0.5, 0.5564], ["C", 0.3333, 0.8333, 0.5564], ["C", 0.1667, 1.0, 0.5564], ["C", 0.3333, 0.3333, 0.5564], ["C", 0.5, 0.6667, 0.5564], ["C", 0.5, 0.1667, 0.5564], ["C", 0.6667, 0.5, 0.5564], ["C", 0.8333, 0.8333, 0.5564], ["C", 0.6667, 1.0, 0.5564], ["C", 0.8333, 0.3333, 0.5564], ["C", 0.0, 0.6667, 0.5564], ["C", 0.0, 0.1667, 0.5564], ["Si", 0.1667, 0.5, 0.5129], ["Si", 0.3333, 0.8333, 0.5129], ["Si", 0.1667, 1.0, 0.5129], ["Si", 0.3333, 0.3333, 0.5129], ["Si", 0.5, 0.6667, 0.5129], ["Si", 0.5, 0.1667, 0.5129], ["Si", 0.6667, 0.5, 0.5129], ["Si", 0.8333, 0.8333, 0.5129], ["Si", 0.6667, 1.0, 0.5129], ["Si", 0.8333, 0.3333, 0.5129], ["Si", 0.0, 0.6667, 0.5129], ["Si", 0.0, 0.1667, 0.5129], ["C", 0.1667, 0.6667, 0.4985], ["C", 0.3333, 0.0, 0.4985], ["C", 0.1667, 0.1667, 0.4985], ["C", 0.3333, 0.5, 0.4985], ["C", 0.5, 0.8333, 0.4985], ["C", 0.5, 0.3333, 0.4985], ["C", 0.6667, 0.6667, 0.4985], ["C", 0.8333, 0.0, 0.4985], ["C", 0.6667, 0.1667, 0.4985], ["C", 0.8333, 0.5, 0.4985], ["C", 0.0, 0.8333, 0.4985], ["C", 0.0, 0.3333, 0.4985], ["Si", 0.1667, 0.6667, 0.4552], ["Si", 0.3333, 0.0, 0.4552], ["Si", 0.1667, 0.1667, 0.4552], ["Si", 0.3333, 0.5, 0.4552], ["Si", 0.5, 0.8333, 0.4552], ["Si", 0.5, 0.3333, 0.4552], ["Si", 0.6667, 0.6667, 0.4552], ["Si", 0.8333, 0.0, 0.4552], ["Si", 0.6667, 0.1667, 0.4552], ["Si", 0.8333, 0.5, 0.4552], ["Si", 0.0, 0.8333, 0.4552], ["Si", 0.0, 0.3333, 0.4552], ["C", 1.0, 0.5, 0.4409], ["C", 0.1667, 0.8333, 0.4409], ["C", 0.0, 0.0, 0.4409], ["C", 0.1667, 0.3333, 0.4409], ["C", 0.3333, 0.6667, 0.4409], ["C", 0.3333, 0.1667, 0.4409], ["C", 0.5, 0.5, 0.4409], ["C", 0.6667, 0.8333, 0.4409], ["C", 0.5, 1.0, 0.4409], ["C", 0.6667, 0.3333, 0.4409], ["C", 0.8333, 0.6667, 0.4409], ["C", 0.8333, 0.1667, 0.4409], ["Si", 1.0, 0.5, 0.3975], ["Si", 0.1667, 0.8333, 0.3975], ["Si", 0.0, 0.0, 0.3975], ["Si", 0.1667, 0.3333, 0.3975], ["Si", 0.3333, 0.6667, 0.3975], ["Si", 0.3333, 0.1667, 0.3975], ["Si", 0.5, 0.5, 0.3975], ["Si", 0.6667, 0.8333, 0.3975], ["Si", 0.5, 1.0, 0.3975], ["Si", 0.6667, 0.3333, 0.3975], ["Si", 0.8333, 0.6667, 0.3975], ["Si", 0.8333, 0.1667, 0.3975], ["C", 0.1667, 0.6667, 0.383], ["C", 0.3333, 0.0, 0.383], ["C", 0.1667, 0.1667, 0.383], ["C", 0.3333, 0.5, 0.383], ["C", 0.5, 0.8333, 0.383], ["C", 0.5, 0.3333, 0.383], ["C", 0.6667, 0.6667, 0.383], ["C", 0.8333, 0.0, 0.383], ["C", 0.6667, 0.1667, 0.383], ["C", 0.8333, 0.5, 0.383], ["C", 0.0, 0.8333, 0.383], ["C", 0.0, 0.3333, 0.383], ["H", 0.1667, 0.6667, 0.3585], ["H", 0.3333, 0.0, 0.3585], ["H", 0.1667, 0.1667, 0.3585], ["H", 0.3333, 0.5, 0.3585], ["H", 0.5, 0.8333, 0.3585], ["H", 0.5, 0.3333, 0.3585], ["H", 0.6667, 0.6667, 0.3585], ["H", 0.8333, 0.0, 0.3585], ["H", 0.6667, 0.1667, 0.3585], ["H", 0.8333, 0.5, 0.3585], ["H", 0.0, 0.8333, 0.3585], ["H", 0.0, 0.3333, 0.3585], ["Si", 0.0019, 0.5035, 0.0003], ["Si", 0.1719, 0.8365, 0.9999], ["Si", 0.0016, 0.0017, 0.0008], ["Si", 0.1719, 0.3383, 0.0015], ["Si", 0.3332, 0.6669, 0.9988], ["Si", 0.3348, 0.1671, 0.998], ["Si", 0.4985, 0.5029, 0.9988], ["Si", 0.6675, 0.8412, 0.9983], ["Si", 0.5025, 0.0044, 0.0012], ["Si", 0.6672, 0.338, 0.9978], ["Si", 0.8356, 0.6701, 0.9995], ["Si", 0.8407, 0.1728, 0.0014], ["C", 0.1687, 0.6687, 0.0141], ["C", 0.3361, 0.0035, 0.0148], ["C", 0.1687, 0.1685, 0.014], ["C", 0.3361, 0.5038, 0.0148], ["C", 0.5001, 0.8351, 0.0135], ["C", 0.5004, 0.3363, 0.0133], ["C", 0.6677, 0.6715, 0.0122], ["C", 0.8351, 0.0028, 0.0147], ["C", 0.6713, 0.172, 0.0137], ["C", 0.8341, 0.5032, 0.014], ["C", 0.0025, 0.8353, 0.0138], ["C", 0.0047, 0.3385, 0.0148], ["Si", 0.1672, 0.667, 0.0574], ["Si", 0.3338, 0.0008, 0.0577], ["Si", 0.1674, 0.1668, 0.0575], ["Si", 0.3339, 0.5006, 0.0578], ["Si", 0.4997, 0.8331, 0.0573], ["Si", 0.4999, 0.3336, 0.0569], ["Si", 0.6666, 0.6674, 0.0569], ["Si", 0.8332, 0.0001, 0.0578], ["Si", 0.6674, 0.168, 0.0575], ["Si", 0.833, 0.5005, 0.0574], ["Si", 0.0004, 0.8333, 0.0575], ["Si", 0.0008, 0.3343, 0.058], ["C", 0.1667, 0.5, 0.072], ["C", 0.3333, 0.8333, 0.072], ["C", 0.1667, 1.0, 0.072], ["C", 0.3333, 0.3333, 0.072], ["C", 0.5, 0.6667, 0.072], ["C", 0.5, 0.1667, 0.072], ["C", 0.6667, 0.5, 0.072], ["C", 0.8333, 0.8333, 0.072], ["C", 0.6667, 1.0, 0.072], ["C", 0.8333, 0.3333, 0.072], ["C", 0.0, 0.6667, 0.072], ["C", 0.0, 0.1667, 0.072], ["Si", 0.1667, 0.5, 0.1155], ["Si", 0.3333, 0.8333, 0.1155], ["Si", 0.1667, 1.0, 0.1155], ["Si", 0.3333, 0.3333, 0.1155], ["Si", 0.5, 0.6667, 0.1155], ["Si", 0.5, 0.1667, 0.1155], ["Si", 0.6667, 0.5, 0.1155], ["Si", 0.8333, 0.8333, 0.1155], ["Si", 0.6667, 1.0, 0.1155], ["Si", 0.8333, 0.3333, 0.1155], ["Si", 0.0, 0.6667, 0.1155], ["Si", 0.0, 0.1667, 0.1155], ["C", 0.1667, 0.6667, 0.1299], ["C", 0.3333, 0.0, 0.1299], ["C", 0.1667, 0.1667, 0.1299], ["C", 0.3333, 0.5, 0.1299], ["C", 0.5, 0.8333, 0.1299], ["C", 0.5, 0.3333, 0.1299], ["C", 0.6667, 0.6667, 0.1299], ["C", 0.8333, 0.0, 0.1299], ["C", 0.6667, 0.1667, 0.1299], ["C", 0.8333, 0.5, 0.1299], ["C", 0.0, 0.8333, 0.1299], ["C", 0.0, 0.3333, 0.1299], ["Si", 0.1667, 0.6667, 0.1732], ["Si", 0.3333, 0.0, 0.1732], ["Si", 0.1667, 0.1667, 0.1732], ["Si", 0.3333, 0.5, 0.1732], ["Si", 0.5, 0.8333, 0.1732], ["Si", 0.5, 0.3333, 0.1732], ["Si", 0.6667, 0.6667, 0.1732], ["Si", 0.8333, 0.0, 0.1732], ["Si", 0.6667, 0.1667, 0.1732], ["Si", 0.8333, 0.5, 0.1732], ["Si", 0.0, 0.8333, 0.1732], ["Si", 0.0, 0.3333, 0.1732], ["C", 1.0, 0.5, 0.1875], ["C", 0.1667, 0.8333, 0.1875], ["C", 0.0, 0.0, 0.1875], ["C", 0.1667, 0.3333, 0.1875], ["C", 0.3333, 0.6667, 0.1875], ["C", 0.3333, 0.1667, 0.1875], ["C", 0.5, 0.5, 0.1875], ["C", 0.6667, 0.8333, 0.1875], ["C", 0.5, 1.0, 0.1875], ["C", 0.6667, 0.3333, 0.1875], ["C", 0.8333, 0.6667, 0.1875], ["C", 0.8333, 0.1667, 0.1875], ["Si", 1.0, 0.5, 0.2309], ["Si", 0.1667, 0.8333, 0.2309], ["Si", 0.0, 0.0, 0.2309], ["Si", 0.1667, 0.3333, 0.2309], ["Si", 0.3333, 0.6667, 0.2309], ["Si", 0.3333, 0.1667, 0.2309], ["Si", 0.5, 0.5, 0.2309], ["Si", 0.6667, 0.8333, 0.2309], ["Si", 0.5, 1.0, 0.2309], ["Si", 0.6667, 0.3333, 0.2309], ["Si", 0.8333, 0.6667, 0.2309], ["Si", 0.8333, 0.1667, 0.2309], ["C", 0.1667, 0.6667, 0.2454], ["C", 0.3333, 0.0, 0.2454], ["C", 0.1667, 0.1667, 0.2454], ["C", 0.3333, 0.5, 0.2454], ["C", 0.5, 0.8333, 0.2454], ["C", 0.5, 0.3333, 0.2454], ["C", 0.6667, 0.6667, 0.2454], ["C", 0.8333, 0.0, 0.2454], ["C", 0.6667, 0.1667, 0.2454], ["C", 0.8333, 0.5, 0.2454], ["C", 0.0, 0.8333, 0.2454], ["C", 0.0, 0.3333, 0.2454], ["H", 0.1667, 0.6667, 0.2699], ["H", 0.3333, 0.0, 0.2699], ["H", 0.1667, 0.1667, 0.2699], ["H", 0.3333, 0.5, 0.2699], ["H", 0.5, 0.8333, 0.2699], ["H", 0.5, 0.3333, 0.2699], ["H", 0.6667, 0.6667, 0.2699], ["H", 0.8333, 0.0, 0.2699], ["H", 0.6667, 0.1667, 0.2699], ["H", 0.8333, 0.5, 0.2699], ["H", 0.0, 0.8333, 0.2699], ["H", 0.0, 0.3333, 0.2699], ["O", 0.8406, 0.0203, 0.9134], ["O", 0.188, 0.8448, 0.9629], ["O", 0.6228, 0.8157, 0.8562], ["O", 0.6655, 0.4461, 0.8967], ["Hf", 0.6559, 0.6861, 0.6957], ["Hf", 0.6751, 0.7671, 0.8155], ["O", 0.8397, 0.674, 0.9607], ["Hf", 0.6632, 0.3013, 0.7557], ["Hf", 0.4697, 0.8455, 0.8712], ["O", 0.8059, 0.4732, 0.7784], ["O", 0.315, 0.6629, 0.8932], ["Hf", 0.0125, 0.8538, 0.694], ["O", 0.3581, 0.3887, 0.9062], ["O", 0.8442, 0.8191, 0.723], ["O", 0.5052, 0.9614, 0.9084], ["O", 0.8249, 0.1558, 0.6654], ["O", 0.5926, 0.0624, 0.8484], ["O", 0.0848, 0.3646, 0.9112], ["O", 0.777, 0.9877, 0.799], ["O", 0.3188, 0.3044, 0.72], ["Hf", 0.0423, 0.8825, 0.8072], ["N", 0.3381, 0.1612, 0.9584], ["O", 0.0458, 0.7274, 0.7803], ["Hf", 0.4531, 0.4204, 0.8084], ["O", 0.6648, 0.4765, 0.7211], ["O", 0.8582, 0.1777, 0.9631], ["O", 0.4888, 0.9889, 0.6661], ["N", 0.9527, 0.5542, 0.8949], ["O", 0.1607, 0.5604, 0.7783], ["Mg", 0.8283, 0.8353, 0.9384], ["O", 0.3365, 0.811, 0.7296], ["Hf", 0.8115, 0.6232, 0.8659], ["O", 0.9769, 0.4674, 0.6666], ["O", 0.6298, 0.1545, 0.7881], ["Hf", 0.4887, 0.3399, 0.9346], ["N", 0.831, 0.6698, 0.6695], ["O", 0.4764, 0.6223, 0.7228], ["O", 0.2705, 0.0107, 0.7908], ["O", 0.1116, 0.1163, 0.8999], ["O", 0.3257, 0.6529, 0.6665], ["Hf", 0.8538, 0.9702, 0.7565], ["Hf", 0.4794, 0.3197, 0.6942], ["Hf", 0.3569, 0.9653, 0.6994], ["O", 0.8181, 0.3308, 0.7213], ["N", 0.6674, 0.3498, 0.9583], ["Mg", 0.8566, 0.6557, 0.7557], ["O", 0.2576, 0.3209, 0.7802], ["O", 0.3216, 0.8519, 0.8444], ["O", 0.124, 0.0429, 0.8452], ["O", 0.14, 0.4574, 0.7227], ["O", 0.1753, 0.8444, 0.6677], ["O", 0.8278, 0.7863, 0.7825], ["Hf", 0.4624, 0.7556, 0.7562], ["O", 0.1886, 0.9824, 0.7214], ["O", 0.176, 0.3401, 0.9633], ["Hf", 0.9865, 0.5343, 0.8085], ["O", 0.2021, 0.8768, 0.8996], ["O", 0.9832, 0.6618, 0.7195], ["Hf", 0.4361, 0.014, 0.8121], ["O", 0.5113, 0.0128, 0.9632], ["Hf", 0.2734, 0.1536, 0.7558], ["Hf", 0.6874, 0.0557, 0.9342], ["O", 0.5016, 0.6204, 0.7893], ["Hf", 0.956, 0.371, 0.8764], ["Mg", 0.1403, 0.6824, 0.7463], ["Hf", 0.6212, 0.2541, 0.8715], ["Hf", 0.2907, 0.2128, 0.8691], ["O", 0.4823, 0.4979, 0.9607], ["O", 0.4552, 0.2191, 0.8401], ["Hf", 0.1066, 0.3591, 0.765], ["O", 0.0987, 0.5131, 0.8466], ["N", 0.9986, 0.6989, 0.8387], ["Hf", 0.9656, 0.279, 0.6957], ["O", 0.8674, 0.8393, 0.8383], ["O", 0.9948, 0.002, 0.9628], ["O", 0.9935, 0.5015, 0.9627], ["O", 0.9639, 0.1743, 0.736], ["O", 0.6447, 0.5658, 0.8326], ["N", 0.4935, 0.497, 0.6696], ["O", 0.0614, 0.0369, 0.7725], ["Hf", 0.288, 0.5124, 0.9268], ["O", 0.4781, 0.1571, 0.7242], ["Hf", 0.8371, 0.4965, 0.6929], ["Hf", 0.3318, 0.9855, 0.9337], ["O", 0.6609, 0.8213, 0.6661], ["Hf", 0.1387, 0.7069, 0.8725], ["Hf", 0.036, 0.1751, 0.9357], ["O", 0.6502, 0.8975, 0.7419], ["Hf", 0.8487, 0.5115, 0.9371], ["O", 0.4639, 0.8614, 0.7936], ["O", 0.0002, 0.9914, 0.6662], ["O", 0.3182, 0.3703, 0.8422], ["O", 0.6779, 0.8655, 0.9605], ["O", 0.9092, 0.1583, 0.856], ["O", 0.9448, 0.3109, 0.7939], ["Hf", 0.785, 0.1643, 0.8202], ["O", 0.4835, 0.2995, 0.7752], ["O", 0.3499, 0.1538, 0.6663], ["N", 0.1437, 0.3254, 0.6686], ["O", 0.7556, 0.231, 0.9039], ["Hf", 0.3044, 0.4923, 0.6928], ["N", 0.7989, 0.3578, 0.8428], ["O", 0.4277, 0.1752, 0.9004], ["Hf", 0.9359, 0.9891, 0.8719], ["O", 0.6602, 0.3421, 0.6661], ["O", 0.8524, 0.7836, 0.8958], ["O", 0.3283, 0.6511, 0.9615]]}, "definitions": "The barrier for holes is the channel's valence edge less the insulator's, and that for electrons is the insulator's conduction edge less the channel's. By our own rule, the glass's valence edge passes over one filled level for every 20 anions, which in oxides usually puts it 0.2 to 0.7 eV under the highest, and with nitrogen can put it further. Its conduction edge passes over up to as many empty levels that are spread over fewer than ten atoms.", "run_times": ["r²SCAN and HSE06 on the channel's crystal (8 atoms): 8 s on 16 vCPUs (Intel Xeon).", "melt, quench and vibrations of the glass with PET-MAD, 6 runs (104 atoms): 2,683 to 4,597 s each on 4 vCPUs (AMD EPYC).", "r²SCAN relaxation of the glass in the DFT code, 6 runs (104 atoms): 285 to 1,896 s each on 16 vCPUs (Intel Xeon).", "levels of the glass in the DFT code, once with HSE06 and twice with dielectric-dependent PBE0, 6 runs (104 atoms): 720 to 945 s each on 16 vCPUs (Intel Xeon).", "melt and quench of the insulator on the channel with PET-MAD, 10 runs (275 atoms): 876 to 2,430 s each on 16 vCPUs (AMD EPYC, Intel Xeon).", "r²SCAN relaxation of the stack in the DFT code, 10 runs (371 atoms): 260 to 556 s each on 16 vCPUs (Intel Xeon)."]}